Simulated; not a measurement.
{"material": "amorphous Y₀.₆B₀.₄O₁.₅ on 4H-SiC", "family": "amorphous insulators on GaN and silicon carbide", "design": {"channel": "4H-SiC", "host": "Y", "guest": "B", "share": 0.4, "nitrogen": 0}, "what": "one periodic stack of amorphous Y₀.₆B₀.₄O₁.₅ and 4H-SiC(0001), with two interfaces", "formula": "Y24B16C120H24O72Si120", "method": "Quenched from the melt with the learned potential PET-MAD, and partly relaxed in r²SCAN with the channel's inner planes held. The barriers use this stack's line-up, HSE06 edges for the channel, and dielectric-dependent PBE0 edges for the vibrating glass. The channel is two mirrored halves, whose backs are capped with hydrogen and face each other across a gap.", "check_against_measurements": {"summary": "Barriers for holes were compared with 18 photoemission values from three groups, mostly of simple oxides on GaN. A change of insulator within one group's values was 0.63 eV off, against 1.03 eV for predicting no change, but among the metal oxides alone it was hardly better than predicting no change. Barriers for electrons failed the same check (1.6 eV off, no better than no change), and oxynitrides, the interface's own dipole and the other properties are unchecked.", "properties": {"barrier for holes": {"bar": "missed, with an error in a change of 0.63 eV, where 0.5 was allowed and predicting no change gives 1.03", "least_change_taken_as_resolved": "0.65 eV"}}, "failed": {"barrier for electrons": "an error in a change of 1.63 eV, against a bar of 0.50 and 1.60 for predicting no change"}}, "known_limit": "Against 12 measured cases on GaN and SiC, ten of this method's conduction edges were within about 0.8 eV, as often high as low. MgO's was about 3 eV too low, and that of an oxide of Al and Ti 1.5 eV too high. So a change in the barrier for electrons between insulators was no better than predicting none.", "caveats": ["By our own rule, a cell is partly crystallised if its cations' strongest Bragg peak is over half a perfect crystal's. Glassy ones have 0.15 to 0.4 of it, and some lie between.", "The hybrid's gaps of these glasses can miss those of real films by about 2 eV either way. Silica's is 9.9 eV against a measured 8.9 (Afanas'ev and Stesmans, 2000), and MgO's barriers on GaN are 2.3 eV for holes and 0.1 for electrons, against a measured 1.2 and 2.8 (Supardan and colleagues, 2019)."], "quench_ps": 13.8, "partly_crystallised": false, "strongest_bragg_peak_of_the_cations": 0.2, "barriers_ev": {"electrons": 1.628, "holes": 2.054}, "r2scan_gap_at_one_k_point_ev": 2.066, "largest_force_left_ev_angstrom": 0.048, "structure_from_learned_potential": {"lattice_angstrom": [[9.228, 5.328, 0.0], [-9.228, 5.328, 0.0], [0.0, 0.0, 44.455]], "sites_fractional": [["Si", 0.004, 0.5093, 0.6183], ["Si", 0.1672, 0.8382, 0.6175], ["Si", 0.9996, 0.0019, 0.6161], ["Si", 0.1702, 0.335, 0.6175], ["Si", 0.3304, 0.6663, 0.6168], ["Si", 0.3335, 0.1676, 0.6184], ["Si", 0.4984, 0.4972, 0.6175], ["Si", 0.6643, 0.8289, 0.6139], ["Si", 0.504, 0.9968, 0.62], ["Si", 0.6703, 0.3357, 0.6175], ["Si", 0.831, 0.6716, 0.6166], ["Si", 0.8339, 0.1673, 0.608], ["C", 0.167, 0.6701, 0.6023], ["C", 0.3385, 0.0024, 0.6042], ["C", 0.1677, 0.168, 0.6024], ["C", 0.3337, 0.5006, 0.6026], ["C", 0.4992, 0.8324, 0.6026], ["C", 0.5019, 0.3328, 0.6032], ["C", 0.6637, 0.6636, 0.6013], ["C", 0.8312, 0.999, 0.6011], ["C", 0.6661, 0.1666, 0.6028], ["C", 0.835, 0.5041, 0.6036], ["C", 0.9993, 0.8351, 0.6024], ["C", 0.0018, 0.3371, 0.6037], ["Si", 0.1665, 0.6676, 0.5602], ["Si", 0.3344, 0.0003, 0.561], ["Si", 0.1678, 0.167, 0.5602], ["Si", 0.3338, 0.5, 0.5602], ["Si", 0.4988, 0.8328, 0.5601], ["Si", 0.5001, 0.3333, 0.5605], ["Si", 0.6655, 0.6652, 0.5594], ["Si", 0.833, 0.9993, 0.5585], ["Si", 0.665, 0.1662, 0.5594], ["Si", 0.8338, 0.5015, 0.5605], ["Si", 0.0003, 0.8335, 0.5601], ["Si", 0.0013, 0.335, 0.5595], ["C", 0.1667, 0.5, 0.5458], ["C", 0.3333, 0.8333, 0.5458], ["C", 0.1667, 1.0, 0.5458], ["C", 0.3333, 0.3333, 0.5458], ["C", 0.5, 0.6667, 0.5458], ["C", 0.5, 0.1667, 0.5458], ["C", 0.6667, 0.5, 0.5458], ["C", 0.8333, 0.8333, 0.5458], ["C", 0.6667, 1.0, 0.5458], ["C", 0.8333, 0.3333, 0.5458], ["C", 0.0, 0.6667, 0.5458], ["C", 0.0, 0.1667, 0.5458], ["Si", 0.1667, 0.5, 0.5032], ["Si", 0.3333, 0.8333, 0.5032], ["Si", 0.1667, 1.0, 0.5032], ["Si", 0.3333, 0.3333, 0.5032], ["Si", 0.5, 0.6667, 0.5032], ["Si", 0.5, 0.1667, 0.5032], ["Si", 0.6667, 0.5, 0.5032], ["Si", 0.8333, 0.8333, 0.5032], ["Si", 0.6667, 1.0, 0.5032], ["Si", 0.8333, 0.3333, 0.5032], ["Si", 0.0, 0.6667, 0.5032], ["Si", 0.0, 0.1667, 0.5032], ["C", 0.1667, 0.6667, 0.489], ["C", 0.3333, 0.0, 0.489], ["C", 0.1667, 0.1667, 0.489], ["C", 0.3333, 0.5, 0.489], ["C", 0.5, 0.8333, 0.489], ["C", 0.5, 0.3333, 0.489], ["C", 0.6667, 0.6667, 0.489], ["C", 0.8333, 0.0, 0.489], ["C", 0.6667, 0.1667, 0.489], ["C", 0.8333, 0.5, 0.489], ["C", 0.0, 0.8333, 0.489], ["C", 0.0, 0.3333, 0.489], ["Si", 0.1667, 0.6667, 0.4465], ["Si", 0.3333, 0.0, 0.4465], ["Si", 0.1667, 0.1667, 0.4465], ["Si", 0.3333, 0.5, 0.4465], ["Si", 0.5, 0.8333, 0.4465], ["Si", 0.5, 0.3333, 0.4465], ["Si", 0.6667, 0.6667, 0.4465], ["Si", 0.8333, 0.0, 0.4465], ["Si", 0.6667, 0.1667, 0.4465], ["Si", 0.8333, 0.5, 0.4465], ["Si", 0.0, 0.8333, 0.4465], ["Si", 0.0, 0.3333, 0.4465], ["C", 1.0, 0.5, 0.4325], ["C", 0.1667, 0.8333, 0.4325], ["C", 0.0, 0.0, 0.4325], ["C", 0.1667, 0.3333, 0.4325], ["C", 0.3333, 0.6667, 0.4325], ["C", 0.3333, 0.1667, 0.4325], ["C", 0.5, 0.5, 0.4325], ["C", 0.6667, 0.8333, 0.4325], ["C", 0.5, 1.0, 0.4325], ["C", 0.6667, 0.3333, 0.4325], ["C", 0.8333, 0.6667, 0.4325], ["C", 0.8333, 0.1667, 0.4325], ["Si", 1.0, 0.5, 0.3899], ["Si", 0.1667, 0.8333, 0.3899], ["Si", 0.0, 0.0, 0.3899], ["Si", 0.1667, 0.3333, 0.3899], ["Si", 0.3333, 0.6667, 0.3899], ["Si", 0.3333, 0.1667, 0.3899], ["Si", 0.5, 0.5, 0.3899], ["Si", 0.6667, 0.8333, 0.3899], ["Si", 0.5, 1.0, 0.3899], ["Si", 0.6667, 0.3333, 0.3899], ["Si", 0.8333, 0.6667, 0.3899], ["Si", 0.8333, 0.1667, 0.3899], ["C", 0.1667, 0.6667, 0.3757], ["C", 0.3333, 0.0, 0.3757], ["C", 0.1667, 0.1667, 0.3757], ["C", 0.3333, 0.5, 0.3757], ["C", 0.5, 0.8333, 0.3757], ["C", 0.5, 0.3333, 0.3757], ["C", 0.6667, 0.6667, 0.3757], ["C", 0.8333, 0.0, 0.3757], ["C", 0.6667, 0.1667, 0.3757], ["C", 0.8333, 0.5, 0.3757], ["C", 0.0, 0.8333, 0.3757], ["C", 0.0, 0.3333, 0.3757], ["H", 0.1667, 0.6667, 0.3516], ["H", 0.3333, 0.0, 0.3516], ["H", 0.1667, 0.1667, 0.3516], ["H", 0.3333, 0.5, 0.3516], ["H", 0.5, 0.8333, 0.3516], ["H", 0.5, 0.3333, 0.3516], ["H", 0.6667, 0.6667, 0.3516], ["H", 0.8333, 0.0, 0.3516], ["H", 0.6667, 0.1667, 0.3516], ["H", 0.8333, 0.5, 0.3516], ["H", 0.0, 0.8333, 0.3516], ["H", 0.0, 0.3333, 0.3516], ["Si", 0.0062, 0.5052, 0.0002], ["Si", 0.1623, 0.8335, 0.9987], ["Si", 0.0062, 0.0054, 0.9986], ["Si", 0.166, 0.3364, 0.9999], ["Si", 0.325, 0.6647, 0.9988], ["Si", 0.3379, 0.1628, 0.0022], ["Si", 0.4949, 0.4957, 0.0008], ["Si", 0.6679, 0.8365, 0.0003], ["Si", 0.4955, 0.0007, 0.001], ["Si", 0.6696, 0.3333, 0.001], ["Si", 0.8331, 0.67, 0.9985], ["Si", 0.8316, 0.1719, 0.0008], ["C", 0.1664, 0.6706, 0.0148], ["C", 0.3295, 0.9955, 0.0155], ["C", 0.1719, 0.1703, 0.0138], ["C", 0.3318, 0.5028, 0.0142], ["C", 0.4975, 0.8325, 0.0124], ["C", 0.5027, 0.3322, 0.0148], ["C", 0.6653, 0.6672, 0.0133], ["C", 0.8359, 0.0042, 0.0129], ["C", 0.6636, 0.1656, 0.0152], ["C", 0.8357, 0.5031, 0.013], ["C", 0.9976, 0.8349, 0.0136], ["C", 0.9995, 0.3356, 0.0146], ["Si", 0.1667, 0.6675, 0.0567], ["Si", 0.3321, 0.9987, 0.0573], ["Si", 0.1675, 0.1671, 0.0565], ["Si", 0.3328, 0.5008, 0.0565], ["Si", 0.499, 0.8326, 0.0561], ["Si", 0.5005, 0.3329, 0.0571], ["Si", 0.6668, 0.6671, 0.0563], ["Si", 0.8342, 0.0008, 0.0562], ["Si", 0.666, 0.1665, 0.0572], ["Si", 0.8342, 0.5011, 0.0562], ["Si", 0.9995, 0.8334, 0.0561], ["Si", 0.0001, 0.334, 0.0567], ["C", 0.1667, 0.5, 0.0707], ["C", 0.3333, 0.8333, 0.0707], ["C", 0.1667, 1.0, 0.0707], ["C", 0.3333, 0.3333, 0.0707], ["C", 0.5, 0.6667, 0.0707], ["C", 0.5, 0.1667, 0.0707], ["C", 0.6667, 0.5, 0.0707], ["C", 0.8333, 0.8333, 0.0707], ["C", 0.6667, 1.0, 0.0707], ["C", 0.8333, 0.3333, 0.0707], ["C", 0.0, 0.6667, 0.0707], ["C", 0.0, 0.1667, 0.0707], ["Si", 0.1667, 0.5, 0.1133], ["Si", 0.3333, 0.8333, 0.1133], ["Si", 0.1667, 1.0, 0.1133], ["Si", 0.3333, 0.3333, 0.1133], ["Si", 0.5, 0.6667, 0.1133], ["Si", 0.5, 0.1667, 0.1133], ["Si", 0.6667, 0.5, 0.1133], ["Si", 0.8333, 0.8333, 0.1133], ["Si", 0.6667, 1.0, 0.1133], ["Si", 0.8333, 0.3333, 0.1133], ["Si", 0.0, 0.6667, 0.1133], ["Si", 0.0, 0.1667, 0.1133], ["C", 0.1667, 0.6667, 0.1275], ["C", 0.3333, 0.0, 0.1275], ["C", 0.1667, 0.1667, 0.1275], ["C", 0.3333, 0.5, 0.1275], ["C", 0.5, 0.8333, 0.1275], ["C", 0.5, 0.3333, 0.1275], ["C", 0.6667, 0.6667, 0.1275], ["C", 0.8333, 0.0, 0.1275], ["C", 0.6667, 0.1667, 0.1275], ["C", 0.8333, 0.5, 0.1275], ["C", 0.0, 0.8333, 0.1275], ["C", 0.0, 0.3333, 0.1275], ["Si", 0.1667, 0.6667, 0.1699], ["Si", 0.3333, 0.0, 0.1699], ["Si", 0.1667, 0.1667, 0.1699], ["Si", 0.3333, 0.5, 0.1699], ["Si", 0.5, 0.8333, 0.1699], ["Si", 0.5, 0.3333, 0.1699], ["Si", 0.6667, 0.6667, 0.1699], ["Si", 0.8333, 0.0, 0.1699], ["Si", 0.6667, 0.1667, 0.1699], ["Si", 0.8333, 0.5, 0.1699], ["Si", 0.0, 0.8333, 0.1699], ["Si", 0.0, 0.3333, 0.1699], ["C", 1.0, 0.5, 0.184], ["C", 0.1667, 0.8333, 0.184], ["C", 0.0, 0.0, 0.184], ["C", 0.1667, 0.3333, 0.184], ["C", 0.3333, 0.6667, 0.184], ["C", 0.3333, 0.1667, 0.184], ["C", 0.5, 0.5, 0.184], ["C", 0.6667, 0.8333, 0.184], ["C", 0.5, 1.0, 0.184], ["C", 0.6667, 0.3333, 0.184], ["C", 0.8333, 0.6667, 0.184], ["C", 0.8333, 0.1667, 0.184], ["Si", 1.0, 0.5, 0.2266], ["Si", 0.1667, 0.8333, 0.2266], ["Si", 0.0, 0.0, 0.2266], ["Si", 0.1667, 0.3333, 0.2266], ["Si", 0.3333, 0.6667, 0.2266], ["Si", 0.3333, 0.1667, 0.2266], ["Si", 0.5, 0.5, 0.2266], ["Si", 0.6667, 0.8333, 0.2266], ["Si", 0.5, 1.0, 0.2266], ["Si", 0.6667, 0.3333, 0.2266], ["Si", 0.8333, 0.6667, 0.2266], ["Si", 0.8333, 0.1667, 0.2266], ["C", 0.1667, 0.6667, 0.2407], ["C", 0.3333, 0.0, 0.2407], ["C", 0.1667, 0.1667, 0.2407], ["C", 0.3333, 0.5, 0.2407], ["C", 0.5, 0.8333, 0.2407], ["C", 0.5, 0.3333, 0.2407], ["C", 0.6667, 0.6667, 0.2407], ["C", 0.8333, 0.0, 0.2407], ["C", 0.6667, 0.1667, 0.2407], ["C", 0.8333, 0.5, 0.2407], ["C", 0.0, 0.8333, 0.2407], ["C", 0.0, 0.3333, 0.2407], ["H", 0.1667, 0.6667, 0.2648], ["H", 0.3333, 0.0, 0.2648], ["H", 0.1667, 0.1667, 0.2648], ["H", 0.3333, 0.5, 0.2648], ["H", 0.5, 0.8333, 0.2648], ["H", 0.5, 0.3333, 0.2648], ["H", 0.6667, 0.6667, 0.2648], ["H", 0.8333, 0.0, 0.2648], ["H", 0.6667, 0.1667, 0.2648], ["H", 0.8333, 0.5, 0.2648], ["H", 0.0, 0.8333, 0.2648], ["H", 0.0, 0.3333, 0.2648], ["O", 0.098, 0.9737, 0.7189], ["O", 0.3624, 0.211, 0.8545], ["O", 0.184, 0.8692, 0.8261], ["O", 0.173, 0.341, 0.6539], ["O", 0.6751, 0.1944, 0.7644], ["O", 0.163, 0.34, 0.9639], ["Y", 0.1291, 0.1502, 0.6836], ["B", 0.399, 0.0553, 0.9486], ["O", 0.1959, 0.3317, 0.714], ["O", 0.7172, 0.0806, 0.8073], ["O", 0.2621, 0.8937, 0.7312], ["O", 0.8272, 0.6723, 0.9612], ["B", 0.0189, 0.1363, 0.8851], ["O", 0.4153, 0.7477, 0.7087], ["O", 0.2937, 0.6547, 0.9618], ["O", 0.968, 0.4426, 0.7669], ["O", 0.0754, 0.076, 0.9044], ["B", 0.6206, 0.8156, 0.936], ["O", 0.8981, 0.3961, 0.8322], ["Y", 0.0604, 0.8284, 0.7788], ["Y", 0.5301, 0.213, 0.884], ["O", 0.0492, 0.5595, 0.7182], ["O", 0.4963, 0.491, 0.6544], ["B", 0.1592, 0.5913, 0.9465], ["Y", 0.958, 0.4152, 0.8855], ["Y", 0.3481, 0.5192, 0.687], ["O", 0.6157, 0.8944, 0.9111], ["Y", 0.7899, 0.4618, 0.7934], ["O", 0.6785, 0.8205, 0.6508], ["O", 0.5477, 0.6742, 0.9233], ["B", 0.1206, 0.1205, 0.7933], ["O", 0.0278, 0.0177, 0.9625], ["O", 0.1709, 0.6486, 0.8446], ["O", 0.6459, 0.9797, 0.7438], ["O", 0.8875, 0.6863, 0.8124], ["O", 0.329, 0.1766, 0.655], ["O", 0.1937, 0.7061, 0.7919], ["O", 0.3222, 0.6648, 0.6533], ["O", 0.3096, 0.5391, 0.7664], ["Y", 0.5551, 0.6066, 0.8102], ["Y", 0.2345, 0.2297, 0.9366], ["B", 0.681, 0.1218, 0.7387], ["O", 0.3518, 0.1429, 0.9646], ["O", 0.0304, 0.5193, 0.9633], ["Y", 0.3459, 0.3946, 0.867], ["O", 0.4599, 0.9979, 0.8595], ["B", 0.6209, 0.0858, 0.7876], ["O", 0.6751, 0.8544, 0.963], ["O", 0.1076, 0.2376, 0.7869], ["O", 0.6813, 0.3296, 0.6539], ["O", 0.4499, 0.7159, 0.8748], ["B", 0.7394, 0.7475, 0.6671], ["Y", 0.0033, 0.8468, 0.9296], ["O", 0.8113, 0.6862, 0.6534], ["Y", 0.9376, 0.8473, 0.8495], ["Y", 0.3862, 0.0887, 0.8194], ["O", 0.4772, 0.9872, 0.7889], ["B", 0.9848, 0.5426, 0.7458], ["O", 0.9206, 0.6253, 0.7535], ["O", 0.2418, 0.1139, 0.7837], ["O", 0.0909, 0.2905, 0.8837], ["O", 0.3804, 0.0414, 0.9187], ["O", 0.4385, 0.347, 0.9094], ["Y", 0.2727, 0.8131, 0.8831], ["O", 0.9035, 0.0448, 0.8676], ["B", 0.7733, 0.276, 0.949], ["O", 0.9787, 0.0053, 0.6514], ["Y", 0.8576, 0.3909, 0.6901], ["O", 0.1567, 0.8366, 0.9623], ["Y", 0.64, 0.9302, 0.6926], ["O", 0.0103, 0.9941, 0.806], ["O", 0.7145, 0.1707, 0.7101], ["O", 0.8945, 0.8633, 0.7506], ["Y", 0.517, 0.3219, 0.6872], ["O", 0.7184, 0.8323, 0.8281], ["B", 0.959, 0.9546, 0.7265], ["O", 0.714, 0.7502, 0.6965], ["O", 0.7822, 0.6991, 0.8891], ["O", 0.7485, 0.2126, 0.8658], ["O", 0.6863, 0.3297, 0.9632], ["O", 0.4839, 0.468, 0.9654], ["Y", 0.2105, 0.7375, 0.6873], ["O", 0.9112, 0.0306, 0.7117], ["Y", 0.4102, 0.7735, 0.7577], ["Y", 0.6986, 0.6155, 0.7365], ["O", 0.3438, 0.1514, 0.7192], ["O", 0.5931, 0.5327, 0.8554], ["O", 0.4809, 0.0098, 0.9641], ["O", 0.0127, 0.5208, 0.6548], ["O", 0.8178, 0.1938, 0.9646], ["Y", 0.6406, 0.5107, 0.9319], ["O", 0.1654, 0.845, 0.6537], ["O", 0.5325, 0.9923, 0.6557], ["O", 0.0794, 0.8229, 0.8863], ["O", 0.7229, 0.4512, 0.7109], ["O", 0.5959, 0.4726, 0.7785], ["Y", 0.6694, 0.9762, 0.8551], ["O", 0.6011, 0.7439, 0.7703], ["O", 0.1491, 0.5976, 0.9159], ["O", 0.3306, 0.4787, 0.8255], ["O", 0.4822, 0.4702, 0.7174], ["B", 0.5271, 0.7489, 0.899], ["Y", 0.3195, 0.3431, 0.7525], ["B", 0.2464, 0.009, 0.724], ["O", 0.7277, 0.4571, 0.8862], ["B", 0.7599, 0.2874, 0.8398], ["O", 0.8016, 0.3045, 0.9202], ["Y", 0.1435, 0.463, 0.8003], ["B", 0.7048, 0.5655, 0.8747], ["O", 0.6381, 0.2748, 0.826], ["Y", 0.7884, 0.9431, 0.7834], ["B", 0.1833, 0.7389, 0.8217]]}, "structure_after_r2scan": {"lattice_angstrom": [[9.228, 5.328, 0.0], [-9.228, 5.328, 0.0], [0.0, 0.0, 44.455]], "sites_fractional": [["Si", 0.0033, 0.5082, 0.6181], ["Si", 0.1673, 0.837, 0.6177], ["Si", 0.9986, 0.001, 0.6159], ["Si", 0.1694, 0.3339, 0.6175], ["Si", 0.3304, 0.6652, 0.6169], ["Si", 0.3332, 0.1664, 0.6183], ["Si", 0.4984, 0.4963, 0.6173], ["Si", 0.6641, 0.8281, 0.6138], ["Si", 0.5048, 0.996, 0.6198], ["Si", 0.67, 0.3344, 0.6172], ["Si", 0.8309, 0.6706, 0.6164], ["Si", 0.8334, 0.1665, 0.608], ["C", 0.1671, 0.6695, 0.6024], ["C", 0.3382, 0.0015, 0.6043], ["C", 0.1674, 0.1672, 0.6025], ["C", 0.3334, 0.4998, 0.6027], ["C", 0.499, 0.8311, 0.6026], ["C", 0.5014, 0.3317, 0.6032], ["C", 0.6638, 0.6629, 0.6012], ["C", 0.8306, 0.9983, 0.6009], ["C", 0.6658, 0.1659, 0.6025], ["C", 0.8346, 0.5033, 0.6035], ["C", 0.9995, 0.8343, 0.6025], ["C", 0.0014, 0.3364, 0.6036], ["Si", 0.1665, 0.6675, 0.5603], ["Si", 0.3344, 0.0, 0.5611], ["Si", 0.1678, 0.1668, 0.5603], ["Si", 0.3338, 0.4998, 0.5603], ["Si", 0.4987, 0.8324, 0.5601], ["Si", 0.5001, 0.3331, 0.5605], ["Si", 0.6653, 0.6649, 0.5595], ["Si", 0.8327, 0.9992, 0.5584], ["Si", 0.6651, 0.166, 0.5593], ["Si", 0.8337, 0.5015, 0.5605], ["Si", 0.0005, 0.8333, 0.5602], ["Si", 0.001, 0.3347, 0.5595], ["C", 0.1667, 0.5, 0.5458], ["C", 0.3333, 0.8333, 0.5458], ["C", 0.1667, 1.0, 0.5458], ["C", 0.3333, 0.3333, 0.5458], ["C", 0.5, 0.6667, 0.5458], ["C", 0.5, 0.1667, 0.5458], ["C", 0.6667, 0.5, 0.5458], ["C", 0.8333, 0.8333, 0.5458], ["C", 0.6667, 1.0, 0.5458], ["C", 0.8333, 0.3333, 0.5458], ["C", 0.0, 0.6667, 0.5458], ["C", 0.0, 0.1667, 0.5458], ["Si", 0.1667, 0.5, 0.5032], ["Si", 0.3333, 0.8333, 0.5032], ["Si", 0.1667, 1.0, 0.5032], ["Si", 0.3333, 0.3333, 0.5032], ["Si", 0.5, 0.6667, 0.5032], ["Si", 0.5, 0.1667, 0.5032], ["Si", 0.6667, 0.5, 0.5032], ["Si", 0.8333, 0.8333, 0.5032], ["Si", 0.6667, 1.0, 0.5032], ["Si", 0.8333, 0.3333, 0.5032], ["Si", 0.0, 0.6667, 0.5032], ["Si", 0.0, 0.1667, 0.5032], ["C", 0.1667, 0.6667, 0.489], ["C", 0.3333, 0.0, 0.489], ["C", 0.1667, 0.1667, 0.489], ["C", 0.3333, 0.5, 0.489], ["C", 0.5, 0.8333, 0.489], ["C", 0.5, 0.3333, 0.489], ["C", 0.6667, 0.6667, 0.489], ["C", 0.8333, 0.0, 0.489], ["C", 0.6667, 0.1667, 0.489], ["C", 0.8333, 0.5, 0.489], ["C", 0.0, 0.8333, 0.489], ["C", 0.0, 0.3333, 0.489], ["Si", 0.1667, 0.6667, 0.4465], ["Si", 0.3333, 0.0, 0.4465], ["Si", 0.1667, 0.1667, 0.4465], ["Si", 0.3333, 0.5, 0.4465], ["Si", 0.5, 0.8333, 0.4465], ["Si", 0.5, 0.3333, 0.4465], ["Si", 0.6667, 0.6667, 0.4465], ["Si", 0.8333, 0.0, 0.4465], ["Si", 0.6667, 0.1667, 0.4465], ["Si", 0.8333, 0.5, 0.4465], ["Si", 0.0, 0.8333, 0.4465], ["Si", 0.0, 0.3333, 0.4465], ["C", 1.0, 0.5, 0.4325], ["C", 0.1667, 0.8333, 0.4325], ["C", 0.0, 0.0, 0.4325], ["C", 0.1667, 0.3333, 0.4325], ["C", 0.3333, 0.6667, 0.4325], ["C", 0.3333, 0.1667, 0.4325], ["C", 0.5, 0.5, 0.4325], ["C", 0.6667, 0.8333, 0.4325], ["C", 0.5, 1.0, 0.4325], ["C", 0.6667, 0.3333, 0.4325], ["C", 0.8333, 0.6667, 0.4325], ["C", 0.8333, 0.1667, 0.4325], ["Si", 1.0, 0.5, 0.3899], ["Si", 0.1667, 0.8333, 0.3899], ["Si", 0.0, 0.0, 0.3899], ["Si", 0.1667, 0.3333, 0.3899], ["Si", 0.3333, 0.6667, 0.3899], ["Si", 0.3333, 0.1667, 0.3899], ["Si", 0.5, 0.5, 0.3899], ["Si", 0.6667, 0.8333, 0.3899], ["Si", 0.5, 1.0, 0.3899], ["Si", 0.6667, 0.3333, 0.3899], ["Si", 0.8333, 0.6667, 0.3899], ["Si", 0.8333, 0.1667, 0.3899], ["C", 0.1667, 0.6667, 0.3757], ["C", 0.3333, 0.0, 0.3757], ["C", 0.1667, 0.1667, 0.3757], ["C", 0.3333, 0.5, 0.3757], ["C", 0.5, 0.8333, 0.3757], ["C", 0.5, 0.3333, 0.3757], ["C", 0.6667, 0.6667, 0.3757], ["C", 0.8333, 0.0, 0.3757], ["C", 0.6667, 0.1667, 0.3757], ["C", 0.8333, 0.5, 0.3757], ["C", 0.0, 0.8333, 0.3757], ["C", 0.0, 0.3333, 0.3757], ["H", 0.1667, 0.6667, 0.3516], ["H", 0.3333, 0.0, 0.3516], ["H", 0.1667, 0.1667, 0.3516], ["H", 0.3333, 0.5, 0.3516], ["H", 0.5, 0.8333, 0.3516], ["H", 0.5, 0.3333, 0.3516], ["H", 0.6667, 0.6667, 0.3516], ["H", 0.8333, 0.0, 0.3516], ["H", 0.6667, 0.1667, 0.3516], ["H", 0.8333, 0.5, 0.3516], ["H", 0.0, 0.8333, 0.3516], ["H", 0.0, 0.3333, 0.3516], ["Si", 0.0052, 0.5031, 0.0001], ["Si", 0.163, 0.8317, 0.9991], ["Si", 0.0053, 0.0033, 0.9986], ["Si", 0.1654, 0.3347, 0.9997], ["Si", 0.3248, 0.6623, 0.9988], ["Si", 0.338, 0.1611, 0.0022], ["Si", 0.4951, 0.494, 0.0003], ["Si", 0.6669, 0.8344, 0.0], ["Si", 0.4957, 0.9988, 0.0011], ["Si", 0.669, 0.3316, 0.0012], ["Si", 0.8324, 0.6679, 0.9982], ["Si", 0.8312, 0.1704, 0.0006], ["C", 0.1661, 0.6685, 0.0147], ["C", 0.33, 0.9943, 0.0157], ["C", 0.1714, 0.1686, 0.0135], ["C", 0.332, 0.5008, 0.0139], ["C", 0.4972, 0.8307, 0.0123], ["C", 0.5023, 0.3309, 0.0147], ["C", 0.6648, 0.6658, 0.013], ["C", 0.8351, 0.0025, 0.0126], ["C", 0.6635, 0.164, 0.0152], ["C", 0.8352, 0.5016, 0.0129], ["C", 0.9974, 0.8331, 0.0134], ["C", 0.9992, 0.3339, 0.0144], ["Si", 0.1666, 0.6671, 0.0567], ["Si", 0.3322, 0.9984, 0.0573], ["Si", 0.1676, 0.167, 0.0563], ["Si", 0.3329, 0.5004, 0.0563], ["Si", 0.4988, 0.8321, 0.0561], ["Si", 0.5005, 0.3327, 0.057], ["Si", 0.6666, 0.6666, 0.0561], ["Si", 0.8341, 0.0006, 0.056], ["Si", 0.6658, 0.1661, 0.0571], ["Si", 0.8342, 0.5008, 0.0562], ["Si", 0.9993, 0.833, 0.056], ["Si", 0.0001, 0.3337, 0.0566], ["C", 0.1667, 0.5, 0.0707], ["C", 0.3333, 0.8333, 0.0707], ["C", 0.1667, 1.0, 0.0707], ["C", 0.3333, 0.3333, 0.0707], ["C", 0.5, 0.6667, 0.0707], ["C", 0.5, 0.1667, 0.0707], ["C", 0.6667, 0.5, 0.0707], ["C", 0.8333, 0.8333, 0.0707], ["C", 0.6667, 1.0, 0.0707], ["C", 0.8333, 0.3333, 0.0707], ["C", 0.0, 0.6667, 0.0707], ["C", 0.0, 0.1667, 0.0707], ["Si", 0.1667, 0.5, 0.1133], ["Si", 0.3333, 0.8333, 0.1133], ["Si", 0.1667, 1.0, 0.1133], ["Si", 0.3333, 0.3333, 0.1133], ["Si", 0.5, 0.6667, 0.1133], ["Si", 0.5, 0.1667, 0.1133], ["Si", 0.6667, 0.5, 0.1133], ["Si", 0.8333, 0.8333, 0.1133], ["Si", 0.6667, 1.0, 0.1133], ["Si", 0.8333, 0.3333, 0.1133], ["Si", 0.0, 0.6667, 0.1133], ["Si", 0.0, 0.1667, 0.1133], ["C", 0.1667, 0.6667, 0.1275], ["C", 0.3333, 0.0, 0.1275], ["C", 0.1667, 0.1667, 0.1275], ["C", 0.3333, 0.5, 0.1275], ["C", 0.5, 0.8333, 0.1275], ["C", 0.5, 0.3333, 0.1275], ["C", 0.6667, 0.6667, 0.1275], ["C", 0.8333, 0.0, 0.1275], ["C", 0.6667, 0.1667, 0.1275], ["C", 0.8333, 0.5, 0.1275], ["C", 0.0, 0.8333, 0.1275], ["C", 0.0, 0.3333, 0.1275], ["Si", 0.1667, 0.6667, 0.1699], ["Si", 0.3333, 0.0, 0.1699], ["Si", 0.1667, 0.1667, 0.1699], ["Si", 0.3333, 0.5, 0.1699], ["Si", 0.5, 0.8333, 0.1699], ["Si", 0.5, 0.3333, 0.1699], ["Si", 0.6667, 0.6667, 0.1699], ["Si", 0.8333, 0.0, 0.1699], ["Si", 0.6667, 0.1667, 0.1699], ["Si", 0.8333, 0.5, 0.1699], ["Si", 0.0, 0.8333, 0.1699], ["Si", 0.0, 0.3333, 0.1699], ["C", 1.0, 0.5, 0.184], ["C", 0.1667, 0.8333, 0.184], ["C", 0.0, 0.0, 0.184], ["C", 0.1667, 0.3333, 0.184], ["C", 0.3333, 0.6667, 0.184], ["C", 0.3333, 0.1667, 0.184], ["C", 0.5, 0.5, 0.184], ["C", 0.6667, 0.8333, 0.184], ["C", 0.5, 1.0, 0.184], ["C", 0.6667, 0.3333, 0.184], ["C", 0.8333, 0.6667, 0.184], ["C", 0.8333, 0.1667, 0.184], ["Si", 1.0, 0.5, 0.2266], ["Si", 0.1667, 0.8333, 0.2266], ["Si", 0.0, 0.0, 0.2266], ["Si", 0.1667, 0.3333, 0.2266], ["Si", 0.3333, 0.6667, 0.2266], ["Si", 0.3333, 0.1667, 0.2266], ["Si", 0.5, 0.5, 0.2266], ["Si", 0.6667, 0.8333, 0.2266], ["Si", 0.5, 1.0, 0.2266], ["Si", 0.6667, 0.3333, 0.2266], ["Si", 0.8333, 0.6667, 0.2266], ["Si", 0.8333, 0.1667, 0.2266], ["C", 0.1667, 0.6667, 0.2407], ["C", 0.3333, 0.0, 0.2407], ["C", 0.1667, 0.1667, 0.2407], ["C", 0.3333, 0.5, 0.2407], ["C", 0.5, 0.8333, 0.2407], ["C", 0.5, 0.3333, 0.2407], ["C", 0.6667, 0.6667, 0.2407], ["C", 0.8333, 0.0, 0.2407], ["C", 0.6667, 0.1667, 0.2407], ["C", 0.8333, 0.5, 0.2407], ["C", 0.0, 0.8333, 0.2407], ["C", 0.0, 0.3333, 0.2407], ["H", 0.1667, 0.6667, 0.2648], ["H", 0.3333, 0.0, 0.2648], ["H", 0.1667, 0.1667, 0.2648], ["H", 0.3333, 0.5, 0.2648], ["H", 0.5, 0.8333, 0.2648], ["H", 0.5, 0.3333, 0.2648], ["H", 0.6667, 0.6667, 0.2648], ["H", 0.8333, 0.0, 0.2648], ["H", 0.6667, 0.1667, 0.2648], ["H", 0.8333, 0.5, 0.2648], ["H", 0.0, 0.8333, 0.2648], ["H", 0.0, 0.3333, 0.2648], ["O", 0.1076, 0.9808, 0.7194], ["O", 0.3637, 0.1937, 0.8549], ["O", 0.1874, 0.857, 0.826], ["O", 0.1708, 0.3381, 0.654], ["O", 0.6773, 0.1844, 0.7647], ["O", 0.1611, 0.3369, 0.9636], ["Y", 0.1281, 0.1453, 0.6829], ["B", 0.3938, 0.0463, 0.9489], ["O", 0.2023, 0.3251, 0.714], ["O", 0.7248, 0.0715, 0.8071], ["O", 0.2569, 0.8842, 0.7328], ["O", 0.8274, 0.6693, 0.9607], ["B", 0.0171, 0.1224, 0.8851], ["O", 0.412, 0.7409, 0.7089], ["O", 0.2922, 0.6497, 0.9617], ["O", 0.9687, 0.4329, 0.7666], ["O", 0.0806, 0.0681, 0.904], ["B", 0.6206, 0.8091, 0.9357], ["O", 0.8985, 0.3844, 0.8322], ["Y", 0.0642, 0.8181, 0.7789], ["Y", 0.5306, 0.1973, 0.8851], ["O", 0.0476, 0.5502, 0.7179], ["O", 0.4967, 0.4891, 0.6542], ["B", 0.158, 0.5847, 0.9466], ["Y", 0.9544, 0.3995, 0.8856], ["Y", 0.3494, 0.5144, 0.687], ["O", 0.6189, 0.8876, 0.9104], ["Y", 0.7886, 0.4528, 0.7935], ["O", 0.6774, 0.817, 0.6508], ["O", 0.5483, 0.6674, 0.9232], ["B", 0.1224, 0.1093, 0.7932], ["O", 0.0276, 0.0147, 0.9623], ["O", 0.1728, 0.6367, 0.8445], ["O", 0.6465, 0.9705, 0.7434], ["O", 0.8916, 0.6759, 0.8119], ["O", 0.3285, 0.1747, 0.655], ["O", 0.1964, 0.6941, 0.7917], ["O", 0.3223, 0.662, 0.6534], ["O", 0.323, 0.5319, 0.7691], ["Y", 0.5383, 0.5914, 0.8087], ["Y", 0.2328, 0.2251, 0.9372], ["B", 0.6834, 0.1136, 0.7388], ["O", 0.351, 0.1388, 0.9645], ["O", 0.0282, 0.516, 0.9631], ["Y", 0.342, 0.3735, 0.8668], ["O", 0.4598, 0.9842, 0.8599], ["B", 0.6267, 0.0767, 0.7881], ["O", 0.6739, 0.8507, 0.9627], ["O", 0.1065, 0.2238, 0.7857], ["O", 0.6804, 0.326, 0.6536], ["O", 0.4558, 0.7091, 0.8741], ["B", 0.7364, 0.742, 0.667], ["Y", 0.0089, 0.8437, 0.9305], ["O", 0.8103, 0.6829, 0.6533], ["Y", 0.9323, 0.8304, 0.8497], ["Y", 0.3887, 0.0749, 0.8196], ["O", 0.4834, 0.9742, 0.7895], ["B", 0.984, 0.5326, 0.7457], ["O", 0.9202, 0.6154, 0.7533], ["O", 0.2452, 0.1042, 0.7841], ["O", 0.0836, 0.2759, 0.8838], ["O", 0.372, 0.0283, 0.919], ["O", 0.4381, 0.3373, 0.9092], ["Y", 0.2679, 0.8006, 0.883], ["O", 0.9019, 0.0282, 0.8678], ["B", 0.7673, 0.2696, 0.9489], ["O", 0.9756, 0.0039, 0.6511], ["Y", 0.856, 0.384, 0.6894], ["O", 0.1606, 0.8356, 0.9626], ["Y", 0.6349, 0.9217, 0.6924], ["O", 0.0127, 0.9825, 0.8061], ["O", 0.7177, 0.1639, 0.7103], ["O", 0.9009, 0.8561, 0.7502], ["Y", 0.5173, 0.3172, 0.687], ["O", 0.713, 0.8166, 0.8271], ["B", 0.9646, 0.9514, 0.7267], ["O", 0.7086, 0.7418, 0.6964], ["O", 0.7679, 0.6814, 0.8868], ["O", 0.748, 0.1988, 0.8652], ["O", 0.6844, 0.327, 0.9631], ["O", 0.4851, 0.4648, 0.9648], ["Y", 0.2065, 0.7298, 0.687], ["O", 0.9131, 0.0233, 0.7116], ["Y", 0.4128, 0.7657, 0.7579], ["Y", 0.6993, 0.6095, 0.7366], ["O", 0.3561, 0.1449, 0.7203], ["O", 0.5841, 0.5128, 0.8526], ["O", 0.4798, 0.0053, 0.9642], ["O", 0.0114, 0.5181, 0.6547], ["O", 0.8169, 0.1919, 0.9644], ["Y", 0.6415, 0.5028, 0.9313], ["O", 0.1657, 0.8421, 0.6539], ["O", 0.5352, 0.9919, 0.6555], ["O", 0.0718, 0.806, 0.8865], ["O", 0.724, 0.4454, 0.7106], ["O", 0.5924, 0.4613, 0.7782], ["Y", 0.6678, 0.9611, 0.8549], ["O", 0.6059, 0.7343, 0.7687], ["O", 0.1481, 0.5877, 0.9158], ["O", 0.3176, 0.4574, 0.8265], ["O", 0.4843, 0.4649, 0.7172], ["B", 0.5304, 0.7413, 0.8986], ["Y", 0.3254, 0.3325, 0.7525], ["B", 0.2515, 0.0055, 0.7252], ["O", 0.7196, 0.4417, 0.8843], ["B", 0.7602, 0.2737, 0.8392], ["O", 0.7876, 0.2922, 0.9196], ["Y", 0.14, 0.4476, 0.8004], ["B", 0.6935, 0.5471, 0.8726], ["O", 0.6392, 0.2592, 0.8247], ["Y", 0.7913, 0.9307, 0.7835], ["B", 0.1861, 0.7266, 0.8216]]}, "definitions": "The barrier for holes is the channel's valence edge less the insulator's, and that for electrons is the insulator's conduction edge less the channel's. By our own rule, the glass's valence edge passes over one filled level for every 20 anions, which in oxides usually puts it 0.2 to 0.7 eV under the highest, and with nitrogen can put it further. Its conduction edge passes over up to as many empty levels that are spread over fewer than ten atoms.", "run_times": ["r²SCAN and HSE06 on the channel's crystal (8 atoms): 8 s on 16 vCPUs (Intel Xeon).", "melt, quench and vibrations of the glass with PET-MAD, 6 runs (110 atoms): 1,364 to 1,529 s each on 4 vCPUs (Intel Xeon).", "r²SCAN relaxation of the glass in the DFT code, 6 runs (110 atoms): 277 to 984 s each on 16 vCPUs (AMD EPYC, Intel Xeon).", "levels of the glass in the DFT code, once with HSE06 and twice with dielectric-dependent PBE0, 6 runs (110 atoms): 266 to 336 s each on 16 vCPUs (AMD EPYC).", "melt and quench of the insulator on the channel with PET-MAD, 10 runs (280 atoms): 741 to 1,425 s each on 16 vCPUs (AMD EPYC).", "r²SCAN relaxation of the stack in the DFT code, 10 runs (376 atoms): 195 to 433 s each on 16 vCPUs (AMD EPYC, Intel Xeon)."]}